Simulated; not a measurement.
{"formula": "SrGaOsO5", "space_group": "C2/c", "property": "electric field gradients and quadrupole couplings", "method": {"name": "r²SCAN", "program": "dft", "known_error": "These runs use the DFT code's usual PAW data, as the ground state did."}, "notes": ["The gradients are for atoms at rest. Vzz is the tensor's principal value of largest size. A coupling is the size of eQVzz/h, for the isotope's tabulated quadrupole moment Q (Stone, IAEA, INDC(NDS)-0833, 2021). A site's number counts its element's sites in the structure's order.", "Spin–orbit coupling is left out, which can move the gradients at and beside Os. In our tests it moved some heavy elements' by next to nothing, and Bi's in Bi₂Se₃ by over half.", "We haven't compared a gradient at Os with measurement, so the known error doesn't cover it.", "The gradients are those of the magnetic state, whose order, uneven filling of the orbitals or slight distortion can give a site a gradient or an asymmetry that the structure's symmetry forbids. Where it makes a site's atoms differ, the largest is given. An NQR line leaves out the hyperfine field of that order, which would split it.", "The gradient at Os depends on how its open d shell is filled, which spin–orbit coupling, left out here, can change. In our tests on four salts of Fe with nearly degenerate d orbitals, the splittings were mostly 1.6 to 3 times too large.", "The remaining notes are on the crystal's structure and ground state.", "With spin–orbit coupling a gap in r²SCAN is usually too narrow, so it needn't be nearer the real one than the gap without.", "The magnetic orders were compared without spin–orbit coupling, which is strong on Os, and can change which is lowest.", "r²SCAN can choose the wrong magnetic order, or give one to a crystal that really has none."], "caution": "The crystal's structure or ground state is in some doubt; see the notes after the results.", "structure": {"cell": {"a": 6.808, "b": 9.193, "c": 7.308, "beta": 113.89}, "sites": [["Sr", "4e", 0, 0.3337, 0.25], ["Ga", "4e", 0, 0.6909, 0.25], ["Os", "4a", 0, 0, 0], ["O", "4e", 0, 0.0562, 0.25], ["O", "8f", 0.0995, 0.1998, 0.5952], ["O", "8f", 0.199, 0.4372, 0.9218]], "relaxed_in": "r²SCAN", "starting_structure": "a calculated one from the Alexandria database"}, "values": {"sites": {"Sr": {"Vzz_1e21_V_per_m2": 10.0, "asymmetry": 0.37, "isotope": "87Sr", "quadrupole_coupling_size_MHz": 73.9, "highest_NQR_line_MHz": 12.2}, "Ga": {"Vzz_1e21_V_per_m2": 2.44, "asymmetry": 0.03, "isotope": "69Ga", "quadrupole_coupling_size_MHz": 10.1, "highest_NQR_line_MHz": 5.05}, "Os": {"Vzz_1e21_V_per_m2": -12.0, "asymmetry": 0.39, "Vzz_axis": "towards a neighbouring O", "isotope": "189Os", "quadrupole_coupling_size_MHz": 249, "highest_NQR_line_MHz": 128}, "O1": {"Vzz_1e21_V_per_m2": 7.35, "asymmetry": 0.08, "isotope": "17O", "quadrupole_coupling_size_MHz": 4.55, "highest_NQR_line_MHz": 1.36}, "O2": {"Vzz_1e21_V_per_m2": 8.22, "asymmetry": 0.46, "isotope": "17O", "quadrupole_coupling_size_MHz": 5.09, "highest_NQR_line_MHz": 1.47}, "O3": {"Vzz_1e21_V_per_m2": 9.15, "asymmetry": 0.24, "isotope": "17O", "quadrupole_coupling_size_MHz": 5.66, "highest_NQR_line_MHz": 1.68}}}, "ground_state": {"method": "r²SCAN", "program": "dft", "energy_above_hull_meV_per_atom": 0, "magnetic_order": "antiferromagnetic"}, "notes_on_the_results": {"notes": ["By Löwdin's projections in the DFT code, Os's d orbitals hold 5.69 electrons, and dxy + dx²−y² − (dxz + dyz)/2 − dz² is +0.02, with z along the axis of Vzz. These counts move charge from anions to cations, so they compare only between sites with like neighbours, and to about 0.03 electron. A positive imbalance makes Vzz more positive, but uneven p orbitals, which aren't counted, often outweigh it.", "The remaining notes are on the crystal's structure and ground state.", "The ground state's band edges weren't searched for again with spin–orbit coupling, so its gap with that may be too wide.", "Without a U, the gap in r²SCAN of a compound with moments on an open d shell can be several times too narrow."]}, "run_times": {"this_property": ["r²SCAN single point with electric field gradients (32 atoms, 96 k-points, spin-polarised): 29 s on 16 vCPUs (Intel Xeon).", "r²SCAN single point (32 atoms, 96 k-points, spin-polarised): 91 s on 16 vCPUs (Intel Xeon).", "Together these used 32 vCPU-minutes."]}}